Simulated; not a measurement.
{"formula": "NaPd3Si2", "space_group": "Imm2", "property": "Bader charges", "method": {"name": "r²SCAN, with Bader's analysis of the density", "program": "our DFT code", "known_error": "In our tests on over 100 crystals, our DFT code's and VASP's mean charges of an element differed by 0.01 e in the median, and by about 0.3 e at most, in perchlorates, where our DFT code's match a calculation with all the electrons."}, "notes": ["Sites are numbered by element in the order of the structure's list, and are given only where an element's atoms differ by 0.05 e or more.", "A Bader charge is not an oxidation state: in a salt it's usually smaller, and in an alloy it also counts how the atoms share the space.", "Our own script averages the atoms' charges, and gives any maximum of the density on a bond between two like atoms of a non-metal or metalloid to those atoms.", "Electrons between the atoms, as in an electride, count as an atom's unless the density has a maximum there."], "values": {"mean_charges_e": {"Na": 0.83, "Pd": -0.62, "Si": 0.51}, "charges_of_unlike_sites_e": {"Pd1": -0.57, "Pd2": -0.64, "Si1": 0.6, "Si2": 0.42}, "mean_basin_volumes_Å3": {"Na": 9.2, "Pd": 20.4, "Si": 13.7}}, "structure": {"cell": {"a": 7.06, "b": 9.747, "c": 5.695}, "sites": [["Na", "2a", 0, 0, 0], ["Na", "2b", 0, 0.5, 0.4355], ["Pd", "4c", 0.2159, 0, 0.4843], ["Pd", "8e", 0.2008, 0.2494, 0.2281], ["Si", "4d", 0, 0.1906, 0.5551], ["Si", "4d", 0, 0.3453, 0.9216]], "relaxed_in": "r²SCAN", "starting_structure": "a calculated one from the Materials Project"}, "ground_state": {"method": "r²SCAN", "program": "our DFT code", "energy_above_hull_meV_per_atom": 0, "magnetic_order": "none"}, "run_times": {"this_property": ["Our DFT code, r²SCAN single point with Bader charges (12 atoms, 576 k-points): 21 s on 16 vCPUs (AMD EPYC)."]}}